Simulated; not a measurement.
{"formula": "Pd4Zn3In2", "space_group": "C2/m", "property": "optical response and colour of a metal", "method": {"name": "r²SCAN", "program": "dft", "known_error": "In our tests on 21 metals, its reflectance near 633 nm missed the measured one by 4 percentage points in the median, but by 19 to 28 in copper, TiN and AuAl₂, and in an earlier test by 38 in VN."}, "notes": ["The spectrum is that of independent particles, without local fields or spin–orbit coupling. The free electrons' damping isn't calculated, but taken as 0.1 eV. The transitions between bands are smeared by 0.1 eV, and their lifetimes, which would smooth peaks and dips, are left out.", "A reflectance is a flat surface's at normal incidence, and the colour is that of its mirror reflection in daylight. They and ε are means over polarisations. The film is free-standing and has that mean ε, and the sunlight is AM1.5G. The sphere is far smaller than the wavelength, and a value for a range is a mean over photon energy.", "The lowest plasmon is taken as the first energy at which ε₁ rises through zero with an ε₂ under 2, or under 5 if that zero is sharp. The strongest peak of energy loss can lie far higher. Over 8 eV ε₁ often grazes zero, so the plasmon can be many eV wide, and another zero could have counted. Its energy hasn't been tested against measurement."], "values": {"unscreened_plasma_energy_of_free_electrons_eV": 7.0, "least_unscreened_plasma_energy_over_polarisations_eV": 5.74, "polarisation_of_plasmon_and_onset": "in the direction in which the crystal conducts best", "lowest_plasmon_eV": 12.0, "interband_onset_eV": null, "reflectance_percent": {"450 nm": 43, "550 nm": 54, "633 nm": 71, "650 nm": 72}, "permittivity_at_633_nm": {"ε1": -9.9, "ε2": 8.8}, "interband_ε2": {"0.5 eV": 41, "0.75 eV": 25, "1 eV": 19, "1.25 eV": 15, "1.5 eV": 13, "2 eV": 7.8, "3 eV": 9.0, "5 eV": 7.2}, "plasmonic_quality_−ε1/ε2_at_633_nm": 1.1, "colour_CIELAB": {"L*": 80, "a*": 7, "b*": 13, "C*": 15}, "sunlight_absorbed_by_an_opaque_piece_percent": 31, "daylight_through_a_10_nm_film_percent": 43, "width_of_hyperbolic_range_eV": 0.0, "absorption_of_a_small_sphere_in_water_um2_per_um3": {"400 to 700 nm": 26, "700 to 1350 nm": 3.9}, "mean_interband_ε2_from_800_to_2500_nm": 20}, "structure": {"cell": {"a": 8.357, "b": 4.098, "c": 8.416, "beta": 102.64}, "sites": [["Pd", "4i", 0.0205, 0, 0.3354], ["Pd", "4i", 0.3398, 0, 0.109], ["Zn", "2a", 0, 0, 0], ["Zn", "4i", 0.3479, 0, 0.4424], ["In", "4i", 0.3195, 0, 0.7771]], "relaxed_in": "r²SCAN", "starting_structure": "a calculated one from the Alexandria database"}, "ground_state": {"method": "r²SCAN", "program": "dft", "energy_above_hull_meV_per_atom": 81, "magnetic_order": "none"}, "notes_on_the_results": {"notes": ["The free electrons' plasma energy is 7.00 eV (8.4 at 20° from a, 6.6 along b and 5.7 at 33° from c). The plasmon is given for light polarised in the direction in which the crystal conducts best. That polarisation's ε₁ first rises through zero at 10.49 eV, but with an ε₂ of 2.1 that is too damped to count as a plasmon. With such a loss a zero counts only if its width is under a fifth of its energy, and this one's width is more than that energy. The lowest zero that is sharp, or has little loss, is the plasmon at 12.00 eV.", "Up to 8 eV, the mean ε₂ of the transitions between bands has a local peak of 9.5 at 3.2 eV. For light polarised in the direction in which the crystal conducts best, the ε₂ of the transitions between bands is already over 1 at 0.3 eV, the lowest energy that is looked at, so no onset is given. A clear window, in which it stays under 1 just above the plasmon, is looked for only where the plasmon lies under 5 eV.", "At 633 nm, by axis, ε is −11 + 5.4i at 10° from a, −9.9 + 10i along b and −8.9 + 11i at 23° from c. Depending on the polarisation, the reflectance runs from 65 to 79%, a contrast of 15 points by the unrounded values.", "The absorption of a small sphere of it in water has no strong, clear peak between 0.5 and 5 eV, but rises to 69 μm² per μm³ by 5 eV. The sphere's plasmon needs ε₁ near −3.5 and a small ε₂.", "From 2.65 eV to 4.79 eV, ε₁ is negative for one polarisation and positive for another. But to count as hyperbolic it has to be larger in size than ε₂ in both, and no such range is 0.05 eV wide. Within that stretch it comes nearest at 4.32 eV, where ε is −1.7 + 7.3i at 22° from a and 1.5 + 7.8i at 34° from c."]}, "run_times": {"this_property": ["r²SCAN single point with independent-particle optics (9 atoms, 480 k-points, 240-point k-mesh for the optics, 132 bands, k·p interpolation between the k-points): 1.9 min on 4 vCPUs (AMD EPYC)."]}}